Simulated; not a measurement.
{"formula": "ZrSnO4", "space_group": "I-4m2", "property": "Seebeck coefficient against doping and temperature", "of": {"carriers": "electrons"}, "method": {"name": "Boltzmann equation at a constant relaxation time, on r²SCAN's bands with spin–orbit coupling", "program": "The DFT code and BoltzTraP2 26.3.1", "known_error": "In our only tests with gaps over 1 eV in r²SCAN, on three oxides and TiCoSb, whose gaps reach 2.2 eV, it fell short of all 14 measured coefficients, typically by a third."}, "notes": ["BoltzTraP2 interpolated the bands from 144 k-points that symmetry leaves distinct, and misses further points near the edges by about 2 meV.", "Each mass is that of one parabolic band with as many electrons and the same conductivity or Seebeck coefficient.", "The values without an axis are for grains of all orientations side by side.", "While one sign of carrier conducts, the coefficient depends on how the relaxation time changes with energy, and not on its length. The second set of values has scattering in proportion to the density of states, which in doped crystals missed measurements by more, nearly always falling short, and sometimes had the wrong sign.", "The highest power factor is sought among the dopings of 10¹⁷ to 10²¹ per cm³ that give the coefficient the carriers' own sign, and leave the Fermi level within 0.5 eV of the gap.", "Doping only moves the Fermi level in the static crystal's bands, which is crude at 10²¹ per cm³. Phonon drag and polarons are left out, and whether the crystal can be so doped or so heated isn't calculated.", "The remaining notes are on the crystal's structure and ground state.", "The gap in r²SCAN is typically 20 to 30% too narrow, by our tests."], "caution": "Some of these results are doubtful; see the notes after them.", "structure": {"cell": {"a": 3.969, "c": 10.718}, "sites": [["Zr", "2a", 0, 0, 0], ["Sn", "2c", 0, 0.5, 0.25], ["O", "4e", 0, 0, 0.2027], ["O", "4f", 0, 0.5, 0.0541]], "relaxed_in": "r²SCAN", "starting_structure": "a calculated one from the Alexandria database"}, "values": {"net_doping_per_cm3": [1e+18, 1e+19, 1e+20, 1e+21], "seebeck_coefficient_microvolt_per_K": {"300 K": [-404, -213, -69, null], "600 K": [-494, -299, -125, null], "900 K": [-549, -352, -168, null]}, "seebeck_coefficient_with_scattering_by_density_of_states_microvolt_per_K": {"300 K": [-353, -169, -42, null], "600 K": [-443, -249, -84, null], "900 K": [-494, -298, -119, null]}, "seebeck_coefficient_by_axis_microvolt_per_K": {"a": {"300 K": [-404, -213, -69, null], "600 K": [-495, -300, -126, null], "900 K": [-550, -353, -169, null]}, "c": {"300 K": [-403, -212, -68, null], "600 K": [-492, -297, -123, null], "900 K": [-546, -349, -165, null]}}, "conductivity_over_relaxation_time_1e18_per_ohm_m_s": {"300 K": [0.056, 0.55, 5.2, null], "600 K": [0.053, 0.53, 5.0, null], "900 K": [0.051, 0.51, 4.8, null]}, "conductivity_over_relaxation_time_by_axis_1e18_per_ohm_m_s": {"a": {"300 K": [0.06, 0.59, 5.6, null], "600 K": [0.057, 0.57, 5.5, null], "900 K": [0.055, 0.55, 5.3, null]}, "c": {"300 K": [0.047, 0.47, 4.3, null], "600 K": [0.045, 0.44, 4.2, null], "900 K": [0.042, 0.42, 4.0, null]}}, "fermi_level_above_the_conduction_band_bottom_eV": {"300 K": [-0.06, 0.01, 0.15, null], "600 K": [-0.17, -0.04, 0.13, null], "900 K": [-0.3, -0.12, 0.1, null]}, "conductivity_mass_in_electron_masses": {"300 K": [0.51, 0.51, 0.54, null], "600 K": [0.53, 0.53, 0.56, null], "900 K": [0.56, 0.56, 0.58, null]}, "seebeck_mass_in_electron_masses": {"300 K": [0.5, 0.5, 0.51, null], "600 K": [0.5, 0.5, 0.51, null], "900 K": [0.51, 0.51, 0.52, null]}, "highest_power_factor_over_relaxation_time_1e10_W_per_m_K2_s": {"300 K": 2.9, "600 K": 7.9, "900 K": 14}, "doping_at_that_power_factor_per_cm3": {"300 K": 3e+19, "600 K": 9e+19, "900 K": 1e+20}, "seebeck_coefficient_at_that_power_factor_microvolt_per_K": {"300 K": -130, "600 K": -135, "900 K": -142}, "gap_of_these_bands_eV": 3.92}, "ground_state": {"method": "r²SCAN", "program": "dft", "energy_above_hull_meV_per_atom": 86, "magnetic_order": "none"}, "notes_on_the_results": {"notes": ["The bands have a gap of 3.92 eV, against a gap of 3.92 eV without spin–orbit coupling.", "Within 0.3 eV of their bottom, the conduction bands have minima at Γ (one valley).", "A null Seebeck coefficient at one doping is where the Fermi level would lie over 0.5 eV beyond the gap, which wasn't calculated.", "The remaining notes are on the crystal's structure and ground state.", "Another structure of this formula, one from Alexandria in space group Cmmm, lies 44 meV per atom below the crystal."]}, "run_times": {"this_property": ["r²SCAN+SOC single point with band energies, 2 runs (6 atoms, 128 k-points): 11 s (bands at 17 k-points) and 17 s (bands at 60 k-points) on 4 vCPUs (AMD EPYC).", "r²SCAN+SOC single point with band energies (6 atoms, 128 k-points, bands at 107 k-points): 7 s on 16 vCPUs (AMD EPYC).", "BoltzTraP2, band interpolation and Boltzmann transport (6 atoms, 14 bands, 144 irreducible k-points): 9 s on 4 vCPUs (AMD EPYC).", "BoltzTraP2, band interpolation and search for valleys (6 atoms, 14 bands, 144 irreducible k-points): 3 s on 4 vCPUs (AMD EPYC).", "Together these used 4.5 vCPU-minutes."]}}